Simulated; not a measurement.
{"formula": "Nd2MgCu2", "space_group": "P4/mbm", "property": "shifts of the vibrations at Γ with pressure", "method": {"name": "harmonic modes at Γ, from force constants by perturbation theory in r²SCAN, in cells with 2% less and more volume, with the shape and atoms relaxed", "program": "Our DFT code, with our own scripts for the modes and their slopes", "known_error": "In our only test on a metal, Sb, the slope was nearly twice the measured one, while in 14 insulators without moments, half of 62 measured slopes, all under 10 cm⁻¹ per GPa, were met within 0.4."}, "notes": ["A Grüneisen parameter is −d ln ν/d ln V, and a slope is that times the frequency over the bulk modulus, both at zero pressure and 0 K.", "In our tests, two codes' Grüneisen parameters differed by up to 0.15 for lines above 170 cm⁻¹, and mostly by up to 0.4 for those from 90 to 150, and none under 90 was compared. For a line near 90 cm⁻¹ that pressure softens fast, they were −5.9 and −4.4.", "In our tests on 20 non-magnetic metals in r²SCAN, 1.5 times the k-points along each axis changed the highest line's Grüneisen parameter by 3% or less in 18, and by 10 and 14% in the other two.", "The k-points can move a metal's low modes far: in our tests a denser mesh raised one by half in one metal, and made a large imaginary one real in another.", "Our tests of these vibrations against measurement had no crystal with a partly filled 4f shell in the core.", "The remaining notes are on the crystal's structure and ground state.", "Nd is calculated as trivalent, with its 4f electrons held in the core, so their moment and levels are left out. Its PAW file is pslibrary's, regenerated with an added f projector that was set by agreement with VASP."], "caution": "Some of these results are doubtful; see the notes after them.", "structure": {"cell": {"a": 7.859, "c": 3.767}, "sites": [["Nd", "4g", 0.1711, 0.6711, 0], ["Mg", "2b", 0, 0, 0.5], ["Cu", "4h", 0.3801, 0.8801, 0.5]], "relaxed_in": "r²SCAN", "starting_structure": "a measured one from the Crystallography Open Database"}, "values": {"highest_mode_slope_cm-1_per_GPa": 5.5, "highest_mode_gruneisen_parameter": 1.65, "least_gruneisen_parameter_of_modes_from_50_cm-1": 0.6, "modes": [{"frequency_cm-1": 57, "symmetry": "A2g", "allowed_in": "neither Raman nor infrared", "gruneisen_parameter": 0.6, "slope_cm-1_per_GPa": 0.6, "kinetic_energy_and_motion": "Nd 88%"}, {"frequency_cm-1": 59, "symmetry": "A1g", "allowed_in": "Raman", "gruneisen_parameter": 0.6, "slope_cm-1_per_GPa": 0.6, "kinetic_energy_and_motion": "Nd 83%, Cu 17%"}, {"frequency_cm-1": 64, "symmetry": "B1g", "allowed_in": "Raman", "gruneisen_parameter": 0.8, "slope_cm-1_per_GPa": 0.9, "kinetic_energy_and_motion": "Nd 79%, Cu 21%"}, {"frequency_cm-1": 66, "symmetry": "B1u", "allowed_in": "neither Raman nor infrared", "gruneisen_parameter": 1.9, "slope_cm-1_per_GPa": 2.2, "kinetic_energy_and_motion": "Nd 93%"}, {"frequency_cm-1": 68, "symmetry": "Eu", "allowed_in": "infrared", "gruneisen_parameter": 1.5, "slope_cm-1_per_GPa": 1.8, "kinetic_energy_and_motion": "Nd 80%"}, {"frequency_cm-1": 79, "symmetry": "Eg", "allowed_in": "Raman", "gruneisen_parameter": 1.3, "slope_cm-1_per_GPa": 1.8, "kinetic_energy_and_motion": "Nd 92%"}, {"frequency_cm-1": 108, "symmetry": "B1g", "allowed_in": "Raman", "gruneisen_parameter": 1.3, "slope_cm-1_per_GPa": 2.4, "kinetic_energy_and_motion": "Cu 79%, Nd 21%"}, {"frequency_cm-1": 111, "symmetry": "A2g", "allowed_in": "neither Raman nor infrared", "gruneisen_parameter": 1.5, "slope_cm-1_per_GPa": 2.8, "kinetic_energy_and_motion": "Cu 88%"}, {"frequency_cm-1": 112, "symmetry": "B2g", "allowed_in": "Raman", "gruneisen_parameter": 2.1, "slope_cm-1_per_GPa": 4.0, "kinetic_energy_and_motion": "Nd 99%"}, {"frequency_cm-1": 121, "symmetry": "Eu", "allowed_in": "infrared", "gruneisen_parameter": 1.5, "slope_cm-1_per_GPa": 3.0, "kinetic_energy_and_motion": "Cu 91%"}, {"frequency_cm-1": 125, "symmetry": "B1u", "allowed_in": "neither Raman nor infrared", "gruneisen_parameter": 1.4, "slope_cm-1_per_GPa": 3.1, "kinetic_energy_and_motion": "Cu 93%"}, {"frequency_cm-1": 131, "symmetry": "Eu", "allowed_in": "infrared", "gruneisen_parameter": 1.9, "slope_cm-1_per_GPa": 4.2, "kinetic_energy_and_motion": "Cu 66%, Nd 31%"}, {"frequency_cm-1": 133, "symmetry": "Eg", "allowed_in": "Raman", "gruneisen_parameter": 1.6, "slope_cm-1_per_GPa": 3.6, "kinetic_energy_and_motion": "Cu 92%"}, {"frequency_cm-1": 140, "symmetry": "B2g", "allowed_in": "Raman", "gruneisen_parameter": 1.8, "slope_cm-1_per_GPa": 4.2, "kinetic_energy_and_motion": "Cu 99%"}, {"frequency_cm-1": 141, "symmetry": "A2u", "allowed_in": "infrared", "gruneisen_parameter": 1.8, "slope_cm-1_per_GPa": 4.4, "kinetic_energy_and_motion": "Cu 71%, Nd 29%"}, {"frequency_cm-1": 143, "symmetry": "A1g", "allowed_in": "Raman", "gruneisen_parameter": 2.1, "slope_cm-1_per_GPa": 5.1, "kinetic_energy_and_motion": "Cu 83%, Nd 17%"}, {"frequency_cm-1": 182, "symmetry": "A1u", "allowed_in": "neither Raman nor infrared", "gruneisen_parameter": 0.99, "slope_cm-1_per_GPa": 3.1, "kinetic_energy_and_motion": "Mg 100%"}, {"frequency_cm-1": 188, "symmetry": "A2u", "allowed_in": "infrared", "gruneisen_parameter": 1.07, "slope_cm-1_per_GPa": 3.4, "kinetic_energy_and_motion": "Mg 94%"}, {"frequency_cm-1": 188, "symmetry": "Eu", "allowed_in": "infrared", "gruneisen_parameter": 1.65, "slope_cm-1_per_GPa": 5.3, "kinetic_energy_and_motion": "Mg 93%"}, {"frequency_cm-1": 195, "symmetry": "Eu", "allowed_in": "infrared", "gruneisen_parameter": 1.65, "slope_cm-1_per_GPa": 5.5, "kinetic_energy_and_motion": "Mg 88%"}], "bulk_modulus_GPa": 58, "percent_change_of_axes_for_1_percent_of_volume": {"a": 0.31, "c": 0.38}}, "ground_state": {"method": "r²SCAN", "program": "our DFT code", "energy_above_hull_meV_per_atom": 0, "magnetic_order_without_4f_moments": "none"}, "notes_on_the_results": {"notes": ["If it's really a metal, free electrons largely hide the infrared lines.", "A separate calculation of its harmonic spectrum, by frozen waves, found no imaginary mode at its own wavevectors."]}, "run_times": {"this_property": ["Our DFT code, r²SCAN relaxation in a fixed cell, 7 runs (10 atoms, 400 k-points): from 14 s (1 step) to 27 s (3 steps) on 16 vCPUs (Intel Xeon), summing to 2.2 min.", "Our DFT code, r²SCAN DFPT Γ-point phonons with their ground state, 3 runs (10 atoms, 400 k-points): 14 to 18 min each on 16 vCPUs (Intel Xeon), summing to 47 min.", "Together these used 13 vCPU-hours."]}}